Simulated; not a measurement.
{"formula": "CuB2O4", "space_group": "I-42d", "property": "relaxed structure and ground state", "method": {"name": "r²SCAN", "program": "dft", "in_general": "The crystal is relaxed with density functional theory in a plane-wave PAW code, using r²SCAN, a meta-GGA functional, with spin. DFT starts from a learned potential's guess (PET-MAD or PET-OMat) where that lies near the starting structure, and from the starting structure too where the guess goes far. A few collinear magnetic orders are tried wherever a moment survives, and the relaxation keeps the starting symmetry unless such an order lowers it. All this is at 0 K, for perfectly ordered crystals, without zero-point energy, spin–orbit coupling, a Hubbard U or long-range dispersion forces."}, "values": {"volume_Å3_per_atom": 8.83, "density_g_per_cm3": 4.01, "formation_energy_eV_per_atom": -2.092, "cohesive_energy_eV_per_atom": 6.04, "band_gap_eV": 1.44, "least_direct_gap_eV": 1.45, "magnetic_order": "ferrimagnetic", "net_spin_moment_μB_per_formula_unit": 0.67, "largest_atomic_spin_moment_μB": 0.7}, "structure": {"cell": {"a": 11.483, "c": 5.626}, "sites": [["Cu", "4a", 0, 0, 0], ["Cu", "8d", 0.4182, 0.25, 0.125], ["B", "8d", 0.9995, 0.25, 0.125], ["B", "16e", 0.1477, 0.6851, 0.4473], ["O", "8d", 0.2528, 0.25, 0.125], ["O", "8d", 0.5837, 0.25, 0.125], ["O", "16e", 0.0697, 0.6588, 0.2448], ["O", "16e", 0.074, 0.1879, 0.2979]], "relaxed_in": "r²SCAN", "starting_structure": "a measured one from the Crystallography Open Database", "before_relaxation": {"space_group": "I-42d", "cell": {"a": 11.484, "c": 5.62}, "sites": [["Cu", "4a", 0, 0, 0], ["Cu", "8d", 0.4185, 0.25, 0.125], ["B", "8d", 0.9989, 0.25, 0.125], ["B", "16e", 0.1484, 0.6838, 0.4492], ["O", "8d", 0.2528, 0.25, 0.125], ["O", "8d", 0.5827, 0.25, 0.125], ["O", "16e", 0.0708, 0.659, 0.2481], ["O", "16e", 0.0745, 0.189, 0.2956]]}}, "measured": ["Measured at an unlisted temperature: a = 11.484 Å and c = 5.620 Å (Martinez-Ripoll et al., Acta Crystallographica B, 1971; COD 9013890). The relaxed volume is 0.1% larger. In the measured cell, the relaxed fractional coordinates put every atom within 0.03 Å of its measured place."], "notes_on_the_results": {"notes": ["Relaxed CuB₂O₄: space group I-42d, 42 atoms in the primitive cell, 8.83 Å³ per atom, 4.01 g/cm³", "Neighbours: Cu1 has 4 O at 1.99 Å [CuO₄ square]. Cu2 has 4 O (2 at 1.90 and 2 at 1.98 Å) [CuO₄ square]. B1 and B2 have 4 O at 1.45 to 1.48 Å. O1, O2, O3 and O4 have 2 B at 1.45 to 1.48 Å (114 to 122° apart) and 1 Cu at 1.90 to 1.99 Å. The shortest Cu–Cu distance is 3.68 Å.", "Formation energy: −2.092 eV per atom, from fcc Cu (space group Fm-3m), α-rhombohedral B (space group R-3m) and O₂ molecules.", "Magnetism: undecided, since the lowest states are too close to rank with confidence. One has opposed spins and no net moment, and the results here are for another, which is ferrimagnetic, with a net moment of 0.67 μB per formula unit (μ₀M = 0.126 T). Spins are opposed in half of the Cu1–Cu2 pairs at 3.68 Å and in none of the Cu2–Cu2 pairs at 4.50 Å. The moments within atomic spheres, whose radii are about 0.4 of each atom's shortest bond and so grow with it, are Cu1 ±0.69, Cu2 0.70, O1 0.06, O2 0.05, O3 ±0.06, O4 0.07 μB.", "This is the lowest state found from 16 collinear starts. On the structure relaxed from parallel spins, rougher runs with fewer k-points give the states these energies in meV per Cu, by the share of pairs that are opposed: this order (half of Cu1–Cu2 at 3.68 Å, none of Cu2–Cu2 at 4.50 Å and none at 4.78 Å), −3.8; half of Cu1–Cu2 at 3.68 Å, all of Cu2–Cu2 at 4.50 Å and none at 4.78 Å, −3.8; half of Cu1–Cu2 at 3.68 Å, half of Cu2–Cu2 at 4.50 Å and half at 4.78 Å, −3.6; parallel, 0; all of Cu1–Cu2 at 3.68 Å, none of Cu2–Cu2 at 4.50 Å and none at 4.78 Å, +1.4. With the full k-points, and relaxed only where that promised a gain, this state lies 3.8 meV per Cu below parallel spins. This order promised next to none, so its structure is the one to which the parallel start relaxed. The gap depends on the order: in r²SCAN and on the same k-points, the other state, with opposed spins and no net moment, has a gap that is 0.13 eV wider. The list leaves out further states, from −3.5 up.", "Band gap (r²SCAN): 1.44 eV, indirect, from a point near k = (1, 0, 0.21) to the zone-boundary point k = (0.5, 0.5, 0). Both edges belong to the majority spin. The least direct gap within one spin is 1.45 eV, at a point near k = (1, 0, 0.2). Here k is in the reciprocal axes of the conventional cell."]}, "run_times": {"this_calculation": ["The learned potential PET-MAD, first guess at the structure, which DFT may not use (42 atoms): 10 s on 4 vCPUs (AMD EPYC).", "r²SCAN single point, 6 runs (42 atoms, 24 k-points): from 12 s (light settings) to 32 s (spin-polarised) on 4 vCPUs (Intel Xeon), summing to 2.2 min.", "r²SCAN single point, 14 runs (spin-polarised): from 9 s (42 atoms, 24 k-points, light settings) to 62 s (42 atoms, 160 k-points) on 16 vCPUs, summing to 5.5 min.", "r²SCAN relaxation (42 atoms, 45 k-points, spin-polarised, 5 steps): 31 s on 16 vCPUs (Intel Xeon).", "r²SCAN single point with band energies, 2 runs (42 atoms, 160 k-points, spin-polarised): 30 s (bands at 12 k-points) and 61 s (bands at 37 k-points) on 16 vCPUs (AMD EPYC).", "Together these used 2.2 vCPU-hours."]}}